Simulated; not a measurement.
{"formula": "Li2TlPSe4", "space_group": "I-42m", "property": "Bader charges", "method": {"name": "r²SCAN+rVV10, with Bader's analysis of the density", "program": "our DFT code", "known_error": "In our tests on over 100 crystals, our DFT code's and VASP's mean charges of an element differed by 0.01 e in the median, and by about 0.3 e at most, in perchlorates, where our DFT code's match a calculation with all the electrons."}, "notes": ["A Bader charge is not an oxidation state: in a salt it's usually smaller, and in an alloy it also counts how the atoms share the space.", "Our own script averages the atoms' charges, and gives any maximum of the density on a bond between two like atoms of a non-metal or metalloid to those atoms.", "The values leave out spin–orbit coupling.", "The remaining notes are on the crystal's structure and ground state.", "The gap in r²SCAN+rVV10 is typically 20 to 30% too narrow, by our tests."], "values": {"mean_charges_e": {"Li": 0.89, "Tl": 0.56, "P": 0.55, "Se": -0.72}, "mean_basin_volumes_Å3": {"Li": 4.2, "Tl": 28.9, "P": 14.8, "Se": 35.4}}, "structure": {"cell": {"a": 6.859, "c": 8.232}, "sites": [["Li", "4d", 0, 0.5, 0.25], ["Tl", "2a", 0, 0, 0], ["P", "2b", 0, 0, 0.5], ["Se", "8i", 0.1898, 0.1898, 0.3504]], "relaxed_in": "r²SCAN+rVV10", "starting_structure": "a calculated one from the Alexandria database"}, "ground_state": {"method": "r²SCAN+rVV10", "program": "our DFT code", "energy_above_hull_meV_per_atom": 6, "magnetic_order": "none"}, "run_times": {"this_property": ["Our DFT code, r²SCAN+rVV10 single point with Bader charges (8 atoms, 192 k-points): 24 s on 4 vCPUs (Intel Xeon)."]}}